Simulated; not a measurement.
{"formula": "TaON", "space_group": "P2_1/c", "property": "core-level shift in X-ray photoemission", "of": {"line": "N 1s", "reference": "TiN, in space group 225"}, "method": {"name": "r²SCAN without spin–orbit coupling, with a core electron taken out of one atom in a supercell of 72 atoms, and the valence electrons relaxed (ΔSCF). Our own script subtracts the reference crystal's result", "program": "VASP 6.6.1, with our DFT code and pydefect 0.10.1 for a charged supercell's images", "known_error": "In our tests on 16 lines of oxides with a gap, 11 shifts were 0.4 to 1.5 eV above the measured ones, by 1.1 on average, and the others, which were Ti's and those of the narrow-gap Bi₂O₂Se, were up to 0.8 below them."}, "notes": ["The hole leaves the supercell charged. The screening part includes a correction of +0.28 eV for its periodic images, with the electrons' permittivity of 7.1 to 8.7 that our DFT code gives in r²SCAN.", "Counted from the valence band's top, as the known error's measurements of such crystals are too, a shift tells as much of that top as of the atom's charge. Counted from the Fermi level, as most spectra are, the line would lie higher by up to that top's real distance from the conduction band. The top is r²SCAN's, whose error differs between kinds of state, so a small shift between two crystals with unlike tops may be the functional's.", "A positive shift is a higher binding energy than the reference's. The initial-state part is from the level's depth in the ground state, and the screening part is positive where the hole is screened less well than in the reference. Satellites, vibrations and surfaces are left out.", "The level's depth is from the crystal's own cell, and the screening part from two runs of the supercell with the same settings, with the hole and without. There the hole's atom is a species of its own, and the others may have softer PAW files.", "The reference was calculated at its measured structure.", "The remaining notes are on the crystal's structure and ground state.", "The gap in r²SCAN is typically 20 to 30% too narrow, by our tests."], "caution": "The crystal's structure or ground state is in some doubt; see the notes after the results.", "structure": {"cell": {"a": 4.972, "b": 5.035, "c": 5.186, "beta": 99.64}, "sites": [["Ta", "4e", 0.207, 0.0453, 0.2839], ["O", "4e", 0.4378, 0.1742, 0.653], ["N", "4e", 0.0557, 0.744, 0.5211]], "relaxed_in": "r²SCAN", "starting_structure": "a measured one from the Crystallography Open Database"}, "values": {"binding_energy_from_the_valence_band_top_eV": 394.7, "binding_energy_shift_eV": -2.47, "initial_state_part_eV": -3.08, "screening_part_eV": 0.61, "counted_from": "the valence band's top", "reference_counted_from": "the Fermi level"}, "ground_state": {"method": "r²SCAN", "program": "our DFT code", "energy_above_hull_meV_per_atom": 0, "magnetic_order": "none"}, "notes_on_the_results": {"notes": ["The remaining notes are on the crystal's structure and ground state.", "Only estimates put some other structures of this formula higher, so one may still be lower. They rest partly on a stored DFT result in ABINIT's r²SCAN, shifted by a fit to the scale of our DFT code's r²SCAN, and partly on a structure that a learned potential relaxed, and DFT didn't."]}, "run_times": {"this_property": ["Our DFT code, r²SCAN DFPT permittivity and Born charges with their ground state (12 atoms, 144 k-points, further k-points of its own for the field's response): 12 s on 16 vCPUs (AMD EPYC).", "pydefect, image-charge correction: 2 s on 4 vCPUs (Intel Xeon).", "Its runs, timed or not, include those on its reference."]}}